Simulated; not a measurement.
{"formula": "HgPuI2", "space_group": "R3m", "property": "magnetic ground state among collinear orders", "method": {"name": "r²SCAN+rVV10", "program": "dft", "known_error": "On compounds of Ce, Yb and the actinides in our tests, it told rightly whether a magnet has a net moment or is an antiferromagnet in 29 of 41, and gave moments to 30 of 43 that have no magnetic order."}, "notes": ["The moments are spins alone, and a site's is that within a sphere whose radius is about 0.4 of its atom's shortest bond.", "A label such as I1 counts that element's sites, in the structure's order.", "The values with spin–orbit coupling rest on a further run, with no atom moved and the spins started along c. All the others leave it out. A small change in an actinide's spin doesn't show that the coupling matters little.", "The polarisation is averaged over about 0.1 eV.", "A partly filled 5f shell has several states in r²SCAN, and a calculation can end in one that is up to 0.1 eV per atom above the lowest, with another gap and another ranking of the magnetic orders. In our tests, r²SCAN's volumes for metals with moments on plutonium ran from 6% too small to 10% too large.", "The moments on plutonium are the spins alone, without the orbital moment, which opposes the spin and is usually as large or larger. The real moments on plutonium, and their order, may be quite different, and in many such metals they vanish. With five 5f electrons plutonium's real moment is about 1 μB at most, and with six it is zero, so a larger spin here doesn't mean a larger real moment.", "Without a U, r²SCAN+rVV10 can turn an insulating oxide or halide with moments into a metal.", "r²SCAN+rVV10 can give a metal moments that are too large, or that the real one lacks, and can choose the wrong order."], "caution": "Some of these results are doubtful; see the notes after them.", "values": {"magnetic_order": "ferromagnetic", "kind_of_order_is_decided_in_this_method": false, "net_moment_μB_per_formula_unit": 6.0, "magnetisation_T": 0.47, "site_moments_μB": {"Pu": 5.38, "I1": -0.04, "I2": -0.04}, "spin_polarisation_at_fermi_level_percent": 100, "whole_band_gap_of_the_insulating_spin_eV": 2.54, "with_spin_orbit": {"sizes_of_spin_moments_μB": {"Pu": 5.18}, "net_spin_moment_μB_per_formula_unit": 5.86}, "without_it_on_the_same_k_points": {"sizes_of_spin_moments_μB": {"Pu": 5.37}, "net_spin_moment_μB_per_formula_unit": 6.0}, "list_of_orders": [{"order": "parallel spins", "energy_meV_per_magnetic_atom": 0}, {"order": "spins opposed in none of the Pu–Pu pairs at 4.13 Å, none at 7.15 Å and all at 10.46 Å", "energy_meV_per_magnetic_atom": 0.5}, {"order": "spins opposed in 1/3 of the Pu–Pu pairs at 4.13 Å, 2/3 at 7.15 Å and 1/6 at 10.46 Å", "energy_meV_per_magnetic_atom": 121}, {"order": "spins opposed in 2/3 of the Pu–Pu pairs at 4.13 Å, 2/3 at 7.15 Å and 2/3 at 10.46 Å", "energy_meV_per_magnetic_atom": 179}]}, "structure": {"cell": {"a": 4.124, "c": 30.572}, "sites": [["Hg", "3a", 0, 0, 0], ["Pu", "3a", 0, 0, 0.1673], ["I", "3a", 0, 0, 0.568], ["I", "3a", 0, 0, 0.7666]], "relaxed_in": "r²SCAN+rVV10", "starting_structure": "a calculated one from the Alexandria database"}, "ground_state": {"method": "r²SCAN+rVV10", "program": "dft", "energy_above_hull_meV_per_atom": 136}, "notes_on_the_results": {"notes": ["By their coarse meshes of k-points, the list's energies can be several meV off.", "The crystal's strongest bonds, judged by their lengths, formed layers before its relaxation, and now form a three-dimensional network.", "The magnetic order is undecided, since the lowest states are too close to rank with confidence. One of them has opposed spins and no net moment, and the values are for another.", "This is the lowest state found from ten collinear starts. The list's distances and energies, per Pu, are from rougher runs with fewer k-points, on the structure relaxed from parallel spins. With the two compared states relaxed and with the full k-points, the best other state lies 0.7 meV per Pu higher. The list leaves out further states, from +181 up.", "It is a half-metal, with its gap in the minority spin. DFT can miss strong correlation in the 5f bands of plutonium, so the real states at the Fermi level may be quite different.", "Spin–orbit coupling takes the ground state's density of states at the Fermi level from 0.35 to 0.09 per eV per atom."]}}